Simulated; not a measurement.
{"material": "amorphous SiO₂/largely crystalline HfO₂ with an oxide layer of 50% Ba and 50% Dy", "family": "dipole layers between amorphous silica and largely crystalline hafnia", "design": {"dopant": "Dy", "codopant": "Ba", "share": 50}, "added_cations_1e14_per_cm2": {"Ba": 3.63, "Dy": 3.63}, "method": "Learned potentials made this structure. NEP89 quenched the two films, and PET-MAD relaxed them, and then, with every mass set to 25 u, melted the middle of the stack at 5000 K, held it at 3200 K for 4.5 ps, cooled it to 1400 K in 9 ps and then to 100 K, and relaxed it. r²SCAN in our DFT code at 500 eV (PAW, Γ point, dipole correction) then relaxed it for up to 12 steps, towards 0.12 eV/Å. Atoms tagged 0 stayed where the potentials put them, and those tagged 2 moved as one body. The undoped stacks' and crystalline oxides' values were calculated beforehand in our DFT code, with the same PAW files. A threshold shift is the vacuum step of a blank, which is the same stack with a layer of HfO₂, less this stack's. The learned potential is poor for open 4f shells, so it melted Y in place of Dy, and only the DFT relaxation tells the two apart. There Dy is trivalent, with its 4f electrons held in the core, so their levels are left out of the gap.", "check_against_measurements": "This method missed its check: for six elements, differences between mean shifts were 0.32 V off, where 0.25 was allowed and predicting no change gives 0.44. That supports a large change's direction, and not its size. The other quantities are unchecked. No measured shift was compared for Ba. Measured with Dy alone, in other stacks: about −0.25 V from a 1 nm cap, of which an unknown share reached the interface (Van Elshocht et al., Journal of Vacuum Science and Technology B 27, 209, 2009).", "limits": "There is no silicon channel, gate metal or fixed charge, and the layer was put at the interface by hand. The potentials have no explicit long-range electrostatics. PET-MAD's energies favour large dipoles more than r²SCAN's do, so it probably exaggerates differences between layers. The slab's free faces can set its gap. The melt's height is fixed by an assumed volume for each oxide, which the added thickness mostly repeats.", "note": "This is one small glass. Its step scatters from glass to glass by 0.6 to 1.2 V, depending on the layer, so only the mean of many is a prediction. A state's shares are as our DFT code divides it among the atoms, and another division would give other shares.", "caution": "Some of these results are doubtful; see the notes after them.", "zero_of_the_shifts": "The blank only adds HfO₂ to HfO₂, which should shift nothing, yet its vacuum step lies 0.26 ± 0.05 V from that of the stack with no layer, for an unknown cause. So the zero of these shifts is unsure by about that much, and those from the blank were mostly more negative than the measured ones.", "threshold_shift_of_all_cells_V": {"mean": -0.98, "standard_error": 0.08, "cells": 128, "mean_from_the_stack_with_no_layer": -0.715}, "r2SCAN": {"vacuum_step_hafnia_less_silica_eV": -1.149, "slab_gap_eV": 4.172, "highest_filled_state_shares": {"Si": 0.04, "O": 0.92, "Hf": 0.0, "Dy": 0.0, "Ba": 0.04}, "lowest_empty_state_shares": {"Si": 0.0, "O": 0.4, "Hf": 0.6, "Dy": 0.0, "Ba": 0.0}, "threshold_shift_V": -0.247, "largest_force_left_eV_per_angstrom": 0.236, "dopants": {"Ba": {"effective_coordination_number": 5.24, "oxygen_bond_angstrom": 2.706, "share_of_its_oxygens_on_Si": 0.62, "share_of_its_oxygens_on_Hf": 0.48}, "Dy": {"effective_coordination_number": 5.36, "oxygen_bond_angstrom": 2.267, "share_of_its_oxygens_on_Si": 0.47, "share_of_its_oxygens_on_Hf": 0.53}}, "Si_O_Si_bridges": 40, "oxygens_on_one_Si": 16, "O_O_bonds": 0}, "structure_from_the_learned_potentials": {"cell_angstrom": [10.5, 10.5, 29.0], "elements": "Si O O Si O O O O O O O O O O Si O O O O Si O Si O Si O O O Si O O Si O Si Si O O O O O Si O O Si Si Si Si Si O O O O O O Si Si O O O Si Si Si Si O O O O O O Si Si O O O O Hf O O Hf Hf O O Hf O O O O O Hf Hf O O Hf Hf O O Hf O O O O O Hf O O O Hf Hf Hf O O Hf O O O Hf O O O O O O O O Hf O Hf Hf Hf Hf O O O O O O O O Hf Hf Hf Hf O O O O O O Dy Ba Dy O O O Ba Ba Dy Dy O O O O Ba", "tags": "100111110011010010000000101011011001100100010100000110010011110011111001221221222221111112221121211121212221121212221122112211212111221212221111111111111111111111", "positions_angstrom": [[5.728, 5.698, 9.823], [6.033, 1.217, 6.254], [3.886, 8.082, 8.57], [1.218, 7.825, 16.44], [10.426, 0.673, 9.447], [2.149, 4.873, 11.413], [7.434, 9.496, 14.729], [6.343, 4.246, 10.379], [4.447, 2.524, 7.98], [1.002, 2.716, 5.217], [0.648, 2.488, 11.274], [8.024, 3.036, 11.865], [8.086, 0.843, 7.94], [1.448, 7.998, 9.689], [3.244, 1.565, 8.51], [6.092, 9.52, 7.786], [4.571, 2.768, 16.196], [9.304, 9.105, 7.989], [6.905, 5.936, 5.982], [1.547, 9.244, 5.821], [5.449, 5.414, 8.233], [9.769, 4.477, 8.45], [0.288, 3.91, 7.349], [2.596, 6.413, 5.944], [6.701, 1.654, 10.152], [10.462, 9.365, 5.542], [8.174, 9.969, 10.197], [6.982, 0.121, 6.956], [3.752, 5.656, 13.364], [4.37, 5.873, 10.73], [2.14, 1.703, 5.832], [10.334, 4.606, 12.534], [3.228, 6.045, 11.883], [4.805, 9.402, 8.757], [7.857, 9.764, 5.888], [8.642, 3.428, 9.18], [2.665, 7.621, 11.909], [8.753, 5.523, 7.759], [1.642, 5.239, 5.346], [3.804, 1.331, 16.212], [5.622, 3.816, 6.081], [9.032, 7.354, 5.925], [8.516, 5.862, 6.195], [7.784, 0.283, 13.754], [4.952, 2.414, 6.43], [1.133, 1.104, 10.496], [9.152, 8.893, 6.353], [4.192, 6.049, 5.924], [2.104, 0.169, 5.28], [2.278, 7.878, 5.239], [9.487, 4.816, 5.334], [2.543, 1.74, 9.929], [0.053, 8.228, 11.968], [5.515, 5.344, 6.597], [2.284, 7.912, 8.321], [5.461, 9.787, 10.241], [2.138, 6.531, 7.499], [2.01, 1.713, 7.468], [9.064, 10.436, 8.912], [1.416, 8.532, 11.263], [0.702, 4.167, 11.258], [7.509, 3.09, 10.345], [3.814, 0.082, 8.348], [1.738, 9.137, 7.424], [0.098, 4.858, 9.828], [9.353, 0.71, 13.598], [6.724, 6.885, 10.078], [3.505, 1.246, 17.893], [6.778, 0.133, 10.743], [0.465, 4.179, 5.759], [3.65, 2.209, 5.482], [6.904, 0.153, 12.374], [7.185, 10.068, 23.717], [1.937, 3.057, 23.734], [7.519, 8.362, 19.658], [1.937, 10.061, 23.722], [4.38, 6.554, 23.783], [2.348, 8.321, 19.693], [5.809, 3.057, 22.243], [9.624, 3.061, 23.78], [7.184, 3.064, 23.71], [0.564, 10.062, 22.25], [9.626, 6.564, 23.774], [0.868, 3.019, 20.068], [4.727, 10.446, 16.149], [9.017, 8.228, 18.293], [8.61, 10.149, 19.946], [7.447, 0.179, 16.493], [7.509, 4.822, 19.599], [1.936, 6.564, 23.733], [4.38, 3.052, 23.778], [0.566, 3.063, 22.259], [4.845, 3.108, 18.328], [9.424, 10.059, 16.41], [9.949, 4.812, 21.965], [4.87, 10.144, 18.462], [1.973, 8.309, 21.77], [0.81, 1.139, 18.032], [6.054, 10.043, 20.122], [8.575, 3.102, 19.715], [7.221, 8.311, 21.765], [10.065, 6.48, 18.508], [9.948, 8.313, 21.959], [0.848, 6.588, 20.111], [1.976, 4.814, 21.777], [8.479, 8.312, 23.347], [3.229, 1.304, 23.355], [7.468, 1.411, 19.682], [6.085, 4.733, 18.138], [7.223, 4.819, 21.761], [2.089, 1.322, 19.625], [4.38, 10.054, 23.781], [8.588, 6.519, 20.01], [9.626, 10.062, 23.773], [8.476, 1.312, 23.344], [7.22, 1.312, 21.759], [3.358, 10.11, 19.869], [6.67, 9.218, 17.768], [9.948, 1.315, 21.96], [4.693, 1.305, 21.959], [8.618, 1.202, 17.952], [6.129, 1.358, 18.059], [4.698, 4.808, 21.968], [3.228, 8.304, 23.356], [6.049, 3.03, 20.09], [4.751, 6.383, 18.181], [8.476, 4.812, 23.348], [9.989, 10.071, 18.446], [5.81, 10.058, 22.248], [3.372, 2.986, 19.752], [10.372, 2.773, 15.657], [2.524, 6.869, 16.286], [1.973, 1.316, 21.771], [4.696, 8.306, 21.965], [8.764, 5.041, 17.927], [7.186, 6.563, 23.726], [7.716, 4.803, 14.236], [0.567, 6.562, 22.256], [5.815, 6.558, 22.253], [3.232, 4.805, 23.361], [2.196, 4.738, 19.623], [1.078, 8.359, 18.047], [0.84, 10.011, 20.095], [6.059, 6.795, 19.765], [1.632, 9.117, 15.557], [1.613, 10.223, 11.254], [3.564, 4.722, 17.958], [9.094, 3.259, 13.763], [7.858, 6.807, 15.696], [3.964, 8.331, 15.614], [5.333, 6.899, 16.333], [2.541, 1.386, 15.255], [3.911, 8.403, 18.024], [2.221, 4.448, 15.498], [8.833, 6.711, 11.256], [0.441, 0.608, 15.216], [10.018, 3.076, 17.927], [0.907, 4.854, 18.095], [7.255, 1.481, 14.815], [10.408, 6.896, 16.352], [3.325, 6.536, 19.739], [5.703, 3.814, 13.311]]}, "structure_after_r2SCAN": {"cell_angstrom": [10.5, 10.5, 29.0], "elements": "Si O O Si O O O O O O O O O O Si O O O O Si O Si O Si O O O Si O O Si O Si Si O O O O O Si O O Si Si Si Si Si O O O O O O Si Si O O O Si Si Si Si O O O O O O Si Si O O O O Hf O O Hf Hf O O Hf O O O O O Hf Hf O O Hf Hf O O Hf O O O O O Hf O O O Hf Hf Hf O O Hf O O O Hf O O O O O O O O Hf O Hf Hf Hf Hf O O O O O O O O Hf Hf Hf Hf O O O O O O Dy Ba Dy O O O Ba Ba Dy Dy O O O O Ba", "tags": "100111110011010010000000101011011001100100010100000110010011110011111001221221222221111112221121211121212221121212221122112211212111221212221111111111111111111111", "positions_angstrom": [[5.723, 5.741, 9.793], [6.033, 1.217, 6.254], [3.886, 8.082, 8.57], [1.077, 7.604, 15.832], [10.424, 0.669, 9.426], [2.144, 4.88, 11.44], [7.279, 9.477, 14.149], [6.355, 4.306, 10.353], [4.447, 2.524, 7.98], [1.002, 2.716, 5.217], [0.668, 2.486, 11.252], [8.054, 2.913, 11.62], [8.086, 0.843, 7.94], [1.454, 7.971, 9.688], [3.244, 1.565, 8.51], [6.092, 9.52, 7.786], [4.446, 2.461, 15.492], [9.304, 9.105, 7.989], [6.905, 5.936, 5.982], [1.547, 9.244, 5.821], [5.449, 5.414, 8.233], [9.769, 4.477, 8.45], [0.288, 3.91, 7.349], [2.596, 6.413, 5.944], [6.554, 1.732, 9.86], [10.462, 9.365, 5.542], [8.11, 10.072, 10.175], [6.982, 0.121, 6.956], [3.805, 5.892, 13.25], [4.291, 5.901, 10.594], [2.14, 1.703, 5.832], [10.376, 4.554, 12.563], [3.205, 6.108, 11.767], [4.805, 9.402, 8.757], [7.857, 9.764, 5.888], [8.613, 3.414, 9.045], [2.624, 7.681, 11.922], [8.753, 5.523, 7.759], [1.642, 5.239, 5.346], [3.631, 1.036, 15.503], [5.622, 3.816, 6.081], [9.032, 7.354, 5.925], [8.516, 5.862, 6.195], [7.702, 0.343, 13.352], [4.952, 2.414, 6.43], [1.114, 1.089, 10.485], [9.152, 8.893, 6.353], [4.192, 6.049, 5.924], [2.104, 0.169, 5.28], [2.278, 7.878, 5.239], [9.487, 4.816, 5.334], [2.549, 1.694, 9.94], [-0.032, 8.116, 11.891], [5.515, 5.344, 6.597], [2.284, 7.912, 8.321], [5.409, 9.787, 10.223], [2.138, 6.531, 7.499], [2.01, 1.713, 7.468], [9.057, 10.44, 8.904], [1.322, 8.524, 11.237], [0.695, 4.149, 11.25], [7.451, 3.094, 10.165], [3.814, 0.082, 8.348], [1.738, 9.137, 7.424], [0.066, 4.832, 9.85], [9.264, 0.67, 13.133], [6.674, 6.942, 10.125], [3.313, 1.006, 17.183], [6.675, 0.259, 10.555], [0.465, 4.179, 5.759], [3.65, 2.209, 5.482], [6.637, 0.475, 12.142], [6.925, 9.824, 23.041], [1.677, 2.813, 23.058], [7.282, 8.114, 19.0], [1.677, 9.817, 23.046], [4.12, 6.31, 23.107], [2.168, 8.062, 19.043], [5.549, 2.813, 21.566], [9.364, 2.817, 23.104], [6.924, 2.82, 23.034], [0.304, 9.818, 21.574], [9.366, 6.32, 23.098], [0.627, 2.758, 19.395], [4.47, 10.111, 15.452], [8.817, 7.967, 17.656], [8.367, 9.882, 19.322], [7.269, 0.006, 15.98], [7.25, 4.597, 18.916], [1.676, 6.32, 23.056], [4.12, 2.808, 23.102], [0.306, 2.819, 21.583], [4.625, 2.854, 17.633], [9.23, 9.798, 15.83], [9.689, 4.568, 21.289], [4.618, 9.858, 17.757], [1.713, 8.065, 21.094], [0.63, 0.84, 17.35], [5.798, 9.795, 19.444], [8.304, 2.871, 19.118], [6.961, 8.067, 21.089], [9.847, 6.206, 17.863], [9.688, 8.069, 21.283], [0.619, 6.362, 19.445], [1.716, 4.57, 21.101], [8.219, 8.068, 22.671], [2.969, 1.06, 22.679], [7.226, 1.169, 19.049], [5.852, 4.477, 17.423], [6.963, 4.575, 21.085], [1.888, 1.057, 18.946], [4.12, 9.81, 23.105], [8.355, 6.269, 19.358], [9.366, 9.818, 23.097], [8.216, 1.068, 22.668], [6.96, 1.068, 21.083], [3.13, 9.91, 19.202], [6.488, 8.972, 17.129], [9.688, 1.071, 21.284], [4.433, 1.061, 21.283], [8.46, 0.962, 17.396], [5.94, 1.097, 17.389], [4.438, 4.564, 21.292], [2.968, 8.06, 22.68], [5.785, 2.78, 19.404], [4.491, 6.142, 17.465], [8.216, 4.568, 22.671], [9.788, 9.798, 17.85], [5.55, 9.814, 21.572], [3.143, 2.724, 19.067], [10.278, 2.572, 15.222], [2.388, 6.638, 15.729], [1.713, 1.072, 21.095], [4.436, 8.062, 21.289], [8.556, 4.769, 17.298], [6.926, 6.319, 23.05], [7.583, 4.864, 13.749], [0.307, 6.318, 21.58], [5.555, 6.314, 21.577], [2.972, 4.561, 22.685], [1.997, 4.48, 18.962], [0.906, 8.174, 17.402], [0.621, 9.77, 19.455], [5.831, 6.523, 19.066], [1.477, 8.839, 14.874], [1.519, 10.2, 11.268], [3.335, 4.438, 17.249], [8.937, 3.204, 13.564], [7.693, 6.95, 15.188], [3.704, 7.857, 14.547], [5.155, 6.778, 15.7], [2.377, 1.193, 14.546], [3.712, 8.109, 17.555], [1.848, 4.207, 14.96], [8.678, 6.512, 11.451], [0.321, 0.4, 14.738], [9.818, 2.826, 17.421], [0.703, 4.61, 17.452], [7.259, 1.502, 14.482], [10.274, 6.654, 15.736], [3.099, 6.226, 19.093], [5.543, 3.662, 13.208]]}, "notes_on_the_results": {"known_limit": "Where our DFT code holds a lanthanide's 4f shell in the core, it uses pslibrary's PAW files with an added f projector. That projector was set by agreement with VASP, so a repeat in VASP isn't wholly independent. "}, "run_times": ["melt and quench of 2 cells with the learned potential PET-MAD, 64 runs (162 atoms): 2,044 to 5,319 s each on 4 vCPUs (AMD EPYC, Intel Xeon).", "r²SCAN relaxation in our DFT code, 128 runs (162 atoms): 120 to 1,355 s each on 16 vCPUs (AMD EPYC, Intel Xeon).", "HSE06 single point in our DFT code, 4 runs (162 atoms): 487 to 841 s each on 16 vCPUs (AMD EPYC)."]}